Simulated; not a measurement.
{"conductor": "RuAl (CsCl type)", "boundary": "Σ7 (321)[-111] symmetric tilt boundary", "disorientation_deg": 38.2, "guest": "N as an interstitial", "series": ["The resistance that guests add to the Σ7 (321)[-111] symmetric tilt boundary of RuAl (CsCl type)", "The resistance that N adds to conductors' grain boundaries"], "method": "Landauer transmission at zero bias between two semi-infinite perfect crystals, from plane-wave PAW DFT in our DFT code, in r²SCAN, PBEsol and LAK (the meta-GGA of Lebeda, Aschebrock and Kümmel), all on one structure. The junction's potential comes from a slab of 123 atoms, with about 15 Å or more of each crystal, k-points that span 38 Å or more, a Gaussian smearing of 0.1 eV and no search for lower electronic states. Each crystal's potential comes from a bulk run of its own. The plane waves fade out smoothly around 510 eV in r²SCAN, 480 eV in PBEsol and 570 eV in LAK. The conductance per area, G, is averaged over the electrons' energies at 300 K, with the atoms at rest, and is summed over 491 inequivalent k-points in r²SCAN, which the program refined. With G₁ and G₂ the perfect crystals' ballistic conductances, the specific resistance is 1/G − (1/G₁ + 1/G₂)/2, a formula that takes the arriving electrons' directions to be randomised. 1 fΩ m² is 10⁻¹⁵ Ω m². Those sizes and methods are of the cell with 3.0 guests per nm². The clean boundary has the same cutoffs, in its own repeat.", "structure_found_by": "The clean boundary is flat, ordered and at 0 K. 764 trials on interatomic potentials, ranked by the learned potential PET-MAD, proposed its forms, at the crystal's own composition. r²SCAN relaxed the best in a periodic bicrystal, whose boundaries are about 12 Å apart, and this is the lowest that ended soundly, or the simplest that ties with it. It was then set between two perfect crystals at r²SCAN's lattice, which were held at the offset of that bicrystal's grains, and r²SCAN relaxed the 19 Å between them again, in a slab with about 7 Å or more of each. At 1.0 guests per nm², a learned potential proposed the guest's sites, r²SCAN relaxed 6 of them, and the lowest sound one was taken. Each denser cell starts from that site in a smaller repeat, with no new search, so it needn't be the lowest form at its coverage, and whether it would form wasn't calculated. Every cell was relaxed as a bicrystal with guests at one of its two boundaries, whose grains could part and slide, and then between perfect crystals as the clean one was. The guests are an ordered array, and not a random one. The dilute guest had no moment over 0.1 μB, so no cell has spin.", "tests": "On 15 ordered grain boundaries in 11 conductors, 25 Å of each crystal in the slab changed the resistance by at most 0.5%. Relaxing a region about 10 Å thicker around each of those boundaries changed its resistance by at most 2%. As a second code, SIESTA with TBtrans repeated 200 of our smaller ordered boundaries in PBEsol, on the same structures and by the same formula. Of those, 95 had a guest, and 183 were drawn at random. It gave no result on 2 more. Our DFT code's whole resistance differed from SIESTA's by a median 1.3%, and by at most 20%. In seven null tests, in which the guest was the host's own atom in a shaken supercell, the resistance came within 1.5% of the clean boundary's, and our margin for a real change is twice that. Without the refined run, what the guests add in the main method moved by a median 0.2% of the clean boundary's resistance, and by at most 3%, in 51 cells of 19 cases. A null test at copper's coherent twin was then 3.6% off, so without that run the margin is 7% at a boundary that reflects under a tenth.", "lab_check": "We found no usable measurement of what a known amount of an impurity adds to a boundary's resistance. On elemental metals' clean boundaries this method missed its lab check, as in earlier studies, since real polycrystals resisted up to several times as much.", "the_dilute_site": {"about": "In r²SCAN, PBEsol and RPBE, on r²SCAN's structures, scaled to each method's lattice, at a fixed length and at 0 K. A negative energy favours the boundary over the guest's lowest such site in the bulk. In 20 tests, twice the area moved such an energy by about 0.04 eV on average (3 to 6% of the mean size), and by 0.2 eV at most. The lab check above isn't of these energies.", "sort": "an added atom", "distance_from_the_boundary's_plane_A": 0.1, "segregation_energy_eV": {"r²SCAN": -0.7, "PBEsol": -0.79, "RPBE": -0.7}}, "by_coverage": [{"guests_per_nm2": 1.0, "guests'_spacing_along_their_rows_and_between_those_A": [9.4, 10.6], "doubts": ["Some of these results are doubtful; see the notes after them."], "results": {"r²SCAN": {"specific_resistance_fOhm_m2": 1.07, "conductance_per_fOhm_m2": 0.5563, "perfect_crystal's_ballistic_conductance_per_fOhm_m2": 1.37, "percent_of_channels_reflected": 59.3, "program's_estimate_of_the_k_sum's_error_in_the_conductance_percent": 0.9}, "PBEsol": {"specific_resistance_fOhm_m2": 1.04, "conductance_per_fOhm_m2": 0.5647, "perfect_crystal's_ballistic_conductance_per_fOhm_m2": 1.37, "percent_of_channels_reflected": 58.7, "program's_estimate_of_the_k_sum's_error_in_the_conductance_percent": 0.8}, "LAK": {"specific_resistance_fOhm_m2": 1.1, "conductance_per_fOhm_m2": 0.5459, "perfect_crystal's_ballistic_conductance_per_fOhm_m2": 1.36, "percent_of_channels_reflected": 60.0, "program's_estimate_of_the_k_sum's_error_in_the_conductance_percent": 0.7}}, "clean_boundary's_specific_resistance_fOhm_m2": {"r²SCAN": 1.12, "PBEsol": 1.07, "LAK": 1.18}, "added_resistance_fOhm_m2": {"r²SCAN": -0.05, "PBEsol": -0.03, "LAK": -0.08}, "added_as_percent_of_the_clean": {"r²SCAN": -5, "PBEsol": -3, "LAK": -7}, "agreement": "The change is within our margin of 3% in some of the methods.", "in_r²SCAN": {"guest's_neighbours_within_1.25_times_its_shortest_bonds_A": {"Al": [1.98, 2.01], "Ru": [2.01, 2.01, 2.02, 2.02]}, "widening_over_the_clean_boundary_A": 0.06, "grains'_slide_from_the_start_A": 0.06, "largest_change_in_a_distance_under_3.5_A_from_the_start_A": 0.06, "guest's_Bader_charge_e": -1.59}, "notes_on_the_results": {"doubts": ["In r²SCAN and PBEsol and LAK this cell or the clean one lacks the second, refined self-consistent run, so their difference is less sure."]}}, {"guests_per_nm2": 3.0, "guests'_spacing_along_their_rows_and_between_those_A": [5.2, 6.5], "doubts": ["Some of these results are doubtful; see the notes after them."], "results": {"r²SCAN": {"specific_resistance_fOhm_m2": 1.28, "conductance_per_fOhm_m2": 0.4979, "perfect_crystal's_ballistic_conductance_per_fOhm_m2": 1.37, "percent_of_channels_reflected": 63.6, "program's_estimate_of_the_k_sum's_error_in_the_conductance_percent": 0.7}, "PBEsol": {"specific_resistance_fOhm_m2": 1.24, "conductance_per_fOhm_m2": 0.5071, "perfect_crystal's_ballistic_conductance_per_fOhm_m2": 1.37, "percent_of_channels_reflected": 63.0, "program's_estimate_of_the_k_sum's_error_in_the_conductance_percent": 0.7}, "LAK": {"specific_resistance_fOhm_m2": 1.32, "conductance_per_fOhm_m2": 0.4866, "perfect_crystal's_ballistic_conductance_per_fOhm_m2": 1.36, "percent_of_channels_reflected": 64.3, "program's_estimate_of_the_k_sum's_error_in_the_conductance_percent": 0.8}}, "clean_boundary's_specific_resistance_fOhm_m2": {"r²SCAN": 1.12, "PBEsol": 1.07, "LAK": 1.18}, "added_resistance_fOhm_m2": {"r²SCAN": 0.16, "PBEsol": 0.17, "LAK": 0.14}, "added_as_percent_of_the_clean": {"r²SCAN": 14, "PBEsol": 16, "LAK": 12}, "agreement": "All 3 methods with a value have it raise the resistance, by 12% to 16%.", "in_r²SCAN": {"guest's_neighbours_within_1.25_times_its_shortest_bonds_A": {"Al": [1.99, 2.02], "Ru": [2.0, 2.01, 2.01, 2.04]}, "widening_over_the_clean_boundary_A": 0.21, "grains'_slide_from_the_start_A": 0.11, "largest_change_in_a_distance_under_3.5_A_from_the_start_A": 0.23, "guest's_Bader_charge_e": -1.58}, "notes_on_the_results": {"doubts": ["In r²SCAN and PBEsol and LAK this cell or the clean one lacks the second, refined self-consistent run, so their difference is less sure."]}}], "the_boundary": {"about": "In r²SCAN, for the clean boundary in the periodic bicrystal. A bond joins unlike atoms within 3.23 Å. An atom is disturbed if its neighbours lie, as a root mean square, over a tenth of the shortest bond from their places in either grain.", "lattice_constants_A": [2.983, 2.983, 2.983], "energy_J_m2": 1.542, "excess_volume_A3_per_A2": 0.24, "repeat's_area_A2": 33.3, "the_boundary's_plane_is": "no mirror or glide plane", "disturbed_atoms_per_nm2": 36.0, "net_bonds_missing_per_nm2": 9.0, "shortest_distances_A": {"bicrystal": {"Al–Al": 2.7, "Al–Ru": 2.43, "Ru–Ru": 2.59}, "bulk": {"Al–Al": 2.98, "Al–Ru": 2.58, "Ru–Ru": 2.98}}}, "structure_at_3.0_guests_per_nm2": {"guest's_place_among_the_atoms_between_counted_from_0": 22, "repeat_in_the_plane_A": [[5.1668, 0.0, 0.0], [1.7223, 6.4441, 0.0]], "lower_crystal": {"fills_the_heights_below_A": 3.225, "vectors_A": [[-5.1668, 0.0, 0.0], [-1.7223, -6.4441, 0.0], [1.7223, 2.3015, 0.7972]], "atoms_A": [["Ru", 1.77, 6.343, 6.016], ["Al", 2.631, 6.804, 8.407]]}, "atoms_between_A": [["Al", 6.071, 5.884, 3.62], ["Ru", 3.492, 5.885, 3.621], ["Al", 0.915, 1.746, 4.428], ["Ru", 3.497, 1.743, 4.428], ["Al", 2.621, 4.04, 5.214], ["Ru", 5.206, 4.044, 5.214], ["Al", 4.339, 6.351, 6.01], ["Ru", 1.755, 6.348, 6.004], ["Ru", 1.766, 2.208, 6.823], ["Al", 4.364, 2.205, 6.843], ["Ru", 3.488, 4.497, 7.592], ["Al", 6.072, 4.507, 7.605], ["Al", 0.907, 0.344, 8.38], ["Ru", 3.481, 0.362, 8.394], ["Al", 2.697, 2.685, 9.2], ["Ru", 5.271, 2.678, 9.272], ["Al", 4.316, 4.929, 9.931], ["Ru", 1.761, 4.922, 10.027], ["Al", 4.467, 0.819, 10.629], ["Ru", 1.814, 0.923, 10.823], ["Al", 0.848, 3.141, 11.896], ["Ru", 3.451, 3.078, 11.912], ["N", 3.252, 1.1, 12.216], ["Ru", 5.07, 5.507, 12.242], ["Al", 2.53, 5.494, 12.252], ["Ru", 1.792, 1.052, 13.58], ["Al", 4.456, 0.912, 13.789], ["Ru", 1.697, 4.972, 14.457], ["Al", 4.255, 5.042, 14.531], ["Ru", 5.316, 2.782, 15.14], ["Al", 2.734, 2.751, 15.28], ["Ru", 3.493, 0.448, 16.032], ["Al", 0.91, 0.428, 16.051], ["Ru", 3.489, 4.586, 16.853], ["Al", 6.067, 4.594, 16.876], ["Al", 4.367, 2.292, 17.589], ["Ru", 1.765, 2.285, 17.618], ["Al", 4.344, 6.44, 18.427], ["Ru", 1.757, 6.439, 18.439], ["Al", 2.608, 4.125, 19.228], ["Ru", 5.192, 4.13, 19.234], ["Al", 0.907, 1.834, 20.014], ["Ru", 3.487, 1.834, 20.008], ["Al", 6.063, 5.974, 20.821], ["Ru", 3.481, 5.97, 20.818], ["Al", 4.343, 3.667, 21.617], ["Ru", 1.764, 3.668, 21.618]], "upper_crystal": {"fills_the_heights_above_A": 22.012, "vectors_A": [[5.1668, 0.0, 0.0], [1.7223, 6.4441, 0.0], [-1.7223, -2.3015, 0.7972]], "atoms_A": [["Ru", 5.212, -0.015, 18.425], ["Al", 4.351, -0.475, 20.816]]}}, "run_times": ["r²SCAN relaxation between two leads, in our DFT code (82 atoms): 14 s on one H200.", "r²SCAN relaxation of a bicrystal and its third vector, in our DFT code, 2 runs (180 to 181 atoms): 184 to 298 s each on 32 vCPUs (AMD EPYC, Intel Xeon).", "r²SCAN relaxation between two leads, in our DFT code, 2 runs (83 to 247 atoms): 132 to 1,011 s each on 32 vCPUs (AMD EPYC 9755, Intel Xeon).", "r²SCAN transmission in our DFT code (367 atoms): 593 s on one H100.", "PBEsol transmission in our DFT code (367 atoms): 469 s on one H100.", "LAK transmission in our DFT code (367 atoms): 536 s on one H100.", "r²SCAN transmission in our DFT code, 2 runs (122 to 123 atoms): 753 to 1,436 s each on 32 vCPUs (AMD EPYC).", "PBEsol transmission in our DFT code, 2 runs (122 to 123 atoms): 604 to 1,499 s each on 32 vCPUs (AMD EPYC, AMD EPYC 9755).", "LAK transmission in our DFT code, 2 runs (122 to 123 atoms): 829 to 1,176 s each on 32 vCPUs (AMD EPYC, Intel Xeon).", "r²SCAN relaxation of a bicrystal and its third vector, in our DFT code, 2 runs (60 to 61 atoms): 61 to 107 s each on 16 vCPUs (AMD EPYC 9R45, Intel Xeon 6975P-C)."]}